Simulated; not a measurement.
{"formula": "BaCuAgGe2", "space_group": "I-4m2", "property": "Bader charges", "method": {"name": "r²SCAN, with Bader's analysis of the density", "program": "our DFT code", "known_error": "In our tests on over 100 crystals, our DFT code's and VASP's mean charges of an element differed by 0.01 e in the median, and by about 0.3 e at most, in perchlorates, where our DFT code's match a calculation with all the electrons."}, "notes": ["A Bader charge is not an oxidation state: in a salt it's usually smaller, and in an alloy it also counts how the atoms share the space.", "Our own script averages the atoms' charges, and gives any maximum of the density on a bond between two like atoms of a non-metal or metalloid to those atoms.", "Electrons between the atoms, as in an electride, count as an atom's unless the density has a maximum there."], "structure": {"cell": {"a": 4.529, "c": 10.507}, "sites": [["Ba", "2a", 0, 0, 0], ["Cu", "2c", 0, 0.5, 0.25], ["Ag", "2d", 0, 0.5, 0.75], ["Ge", "4e", 0, 0, 0.3761]], "relaxed_in": "r²SCAN", "starting_structure": "a calculated one from the Alexandria database"}, "values": {"mean_charges_e": {"Ba": 1.25, "Cu": -0.07, "Ag": -0.28, "Ge": -0.45}, "mean_basin_volumes_Å3": {"Ba": 25.1, "Cu": 16.9, "Ag": 20.8, "Ge": 22.5}}, "ground_state": {"method": "r²SCAN", "program": "our DFT code", "energy_above_hull_meV_per_atom": 64, "magnetic_order": "none"}, "run_times": {"this_property": ["Our DFT code, r²SCAN single point with Bader charges (5 atoms, 864 k-points): 21 s on 4 vCPUs (AMD EPYC)."]}}